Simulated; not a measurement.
{"formula": "Eu2Ir2GeC", "space_group": "Immm", "property": "optical response and colour of a metal", "method": {"name": "r²SCAN", "program": "dft", "known_error": "In our tests on 21 metals, its reflectance near 633 nm missed the measured one by 4 percentage points in the median, but by 19 to 28 in copper, TiN and AuAl₂, and in an earlier test by 38 in VN."}, "notes": ["The spectrum is that of independent particles, without local fields or spin–orbit coupling. The free electrons' damping isn't calculated, but taken as 0.1 eV. The transitions between bands are smeared by 0.1 eV, and their lifetimes, which would smooth peaks and dips, are left out.", "A reflectance is a flat surface's at normal incidence, and the colour is that of its mirror reflection in daylight. They and ε are means over polarisations. The film is free-standing and has that mean ε, and the sunlight is AM1.5G. The sphere is far smaller than the wavelength, and a value for a range is a mean over photon energy. The dip is the lowest clear local minimum from 390 to 750 nm, and its place is only rough.", "These are the figures of the magnetic order that is given, and can change much with that order. The plasma energy and colour can be far off if the moments are false. r²SCAN misplaces the f levels of Eu, so the transitions from or to them are unreliable.", "The lowest plasmon is taken as the first energy at which ε₁ rises through zero with an ε₂ under 2, or under 5 if that zero is sharp. The strongest peak of energy loss can lie far higher. Over 8 eV ε₁ often grazes zero, so the plasmon can be many eV wide, and another zero could have counted. Its energy hasn't been tested against measurement.", "The remaining notes are on the crystal's structure and ground state.", "r²SCAN puts Eu's filled 4f levels too high, which narrows the gap of a compound of divalent Eu or closes it, and its volume can be 5% too small. It also binds trivalent Eu too weakly, by about 0.6 eV for each Eu atom beyond its usual error, in our test against measurement.", "r²SCAN can choose the wrong magnetic order in a metal."], "caution": "The crystal's structure or ground state is in some doubt; see the notes after the results.", "values": {"unscreened_plasma_energy_of_free_electrons_eV": 3.28, "least_unscreened_plasma_energy_over_polarisations_eV": 1.12, "polarisation_of_plasmon_and_onset": "along a", "lowest_plasmon_eV": 12.53, "interband_onset_eV": null, "reflectance_percent": {"450 nm": 33, "550 nm": 41, "633 nm": 46, "650 nm": 47}, "permittivity_at_633_nm": {"ε1": -2.7, "ε2": 9.2}, "dip_in_reflectance": {"wavelength_nm": 420, "reflectance_percent": 32}, "interband_ε2": {"0.5 eV": 38, "0.75 eV": 36, "1 eV": 25, "1.25 eV": 26, "1.5 eV": 18, "2 eV": 8.6, "3 eV": 7.1, "5 eV": 5.5}, "plasmonic_quality_−ε1/ε2_at_633_nm": 0.3, "colour_CIELAB": {"L*": 70, "a*": 3, "b*": 10, "C*": 10}, "sunlight_absorbed_by_an_opaque_piece_percent": 51, "daylight_through_a_10_nm_film_percent": 50, "width_of_hyperbolic_range_eV": 0.0, "absorption_of_a_small_sphere_in_water_um2_per_um3": {"400 to 700 nm": 21, "700 to 1350 nm": 6.7}, "mean_interband_ε2_from_800_to_2500_nm": 28}, "structure": {"cell": {"a": 4.107, "b": 6.543, "c": 9.241}, "sites": [["Eu", "4i", 0, 0, 0.3091], ["Ir", "4g", 0, 0.2147, 0], ["Ge", "2b", 0, 0.5, 0.5], ["C", "2d", 0.5, 0, 0.5]], "relaxed_in": "r²SCAN", "starting_structure": "a calculated one, made by putting other elements into a structure from the Materials Project or the Crystallography Open Database and relaxing it with the learned potential PET-OMat"}, "ground_state": {"method": "r²SCAN", "program": "dft", "energy_above_hull_meV_per_atom": 0, "magnetic_order": "ferromagnetic"}, "notes_on_the_results": {"notes": ["The free electrons' plasma energy is 3.28 eV (4.2 along a, 3.7 along b and 1.1 along c). The plasmon is given for light polarised along a, where the crystal conducts best. That polarisation's ε₁ first rises through zero at 2.81 eV, but with an ε₂ of 5.5 that is too damped to count as a plasmon. The lowest zero that is sharp, or has little loss, is the plasmon at 12.53 eV.", "Up to 8 eV, the mean ε₂ of the transitions between bands has local peaks of 10 at 3.6 eV and 6.6 at 5.6 eV. For light polarised along a, the ε₂ of the transitions between bands is already over 1 at 0.3 eV, the lowest energy that is looked at, so no onset is given. A clear window, in which it stays under 1 just above the plasmon, is looked for only where the plasmon lies under 5 eV.", "At 633 nm, by axis, ε is −6.6 + 9.2i along a, −6.1 + 14i along b and 4.6 + 4.0i along c. Depending on the polarisation, it reflects 60% along a, 58% along b and 21% along c, a contrast of 39 points.", "Between 0.5 and 5 eV, a small sphere of it in water absorbs with its most prominent peak at 4.52 eV, where its cross-section for each volume is 54 μm² per μm³ and ε is −0.72 + 5.8i for the polarisation that absorbs most. The sphere's plasmon needs ε₁ near −3.5 and a small ε₂.", "From 0.3 eV, the lowest energy that is looked at, to 2.80 eV, ε₁ is negative for one polarisation and positive for another, and that is the widest of several such stretches. But to count as hyperbolic it has to be larger in size than ε₂ in both, and no such range is 0.05 eV wide. Within that stretch it comes nearest at 1.80 eV, where ε is −8.6 + 11i along a, −7.8 + 18i along b and 3.7 + 4.6i along c.", "The remaining notes are on the crystal's structure and ground state.", "Spin–orbit coupling takes the ground state's density of states at the Fermi level from 0.59 to 1.29 per eV per atom. So large a change may come from a sharp peak, and is then unreliable."]}, "run_times": {"this_property": ["r²SCAN single point with independent-particle optics (6 atoms, 768 k-points, 384-point k-mesh for the optics, 121 bands, k·p interpolation between the k-points, spin-polarised): 1.9 min on 16 vCPUs (Intel Xeon)."]}}